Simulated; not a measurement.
{"formula": "Mg2GeSe4", "space_group": "Pnma", "property": "relaxed structure and ground state", "method": {"name": "r²SCAN+rVV10", "program": "dft", "in_general": "The crystal is relaxed with density functional theory in a plane-wave PAW code, using r²SCAN+rVV10, with spin. That is r²SCAN, a meta-GGA functional, with the nonlocal rVV10 term for dispersion forces. DFT starts from a learned potential's guess (PET-MAD or PET-OMat) where that lies near the starting structure, and from the starting structure too where the guess goes far. A few collinear magnetic orders are tried wherever a moment survives, and the relaxation keeps the starting symmetry unless such an order lowers it. All this is at 0 K, for perfectly ordered crystals, without zero-point energy, spin–orbit coupling or a Hubbard U."}, "structure": {"cell": {"a": 13.425, "b": 7.81, "c": 6.319}, "sites": [["Mg", "4a", 0, 0, 0], ["Mg", "4c", 0.231, 0.25, 0.4963], ["Ge", "4c", 0.4117, 0.25, 0.9105], ["Se", "4c", 0.0718, 0.25, 0.7486], ["Se", "4c", 0.4073, 0.25, 0.2789], ["Se", "8d", 0.1685, 0.5147, 0.2449]], "relaxed_in": "r²SCAN+rVV10", "starting_structure": "a calculated one from the Materials Project", "before_relaxation": {"space_group": "Pnma", "cell": {"a": 13.5, "b": 7.854, "c": 6.338}, "sites": [["Mg", "4a", 0, 0, 0], ["Mg", "4c", 0.2308, 0.25, 0.4973], ["Ge", "4c", 0.4114, 0.25, 0.9104], ["Se", "4c", 0.0708, 0.25, 0.7481], ["Se", "4c", 0.4071, 0.25, 0.2784], ["Se", "8d", 0.1681, 0.5156, 0.245]]}}, "values": {"volume_Å3_per_atom": 23.66, "density_g_per_cm3": 4.38, "formation_energy_eV_per_atom": -0.992, "cohesive_energy_eV_per_atom": 3.63, "band_gap_eV": 1.82, "least_direct_gap_eV": 1.97, "magnetic_order": "none"}, "notes_on_the_results": {"notes": ["Relaxed Mg₂GeSe₄: space group Pnma, 28 atoms in the primitive cell, 23.66 Å³ per atom, 4.38 g/cm³", "Neighbours: Mg1 has 6 Se (4 at 2.70 and 2 at 2.74 Å) [MgSe₆ octahedron, angles 83 to 97°]. Mg2 has 6 Se (1 at 2.67, 3 at 2.74 and 2 at 2.77 Å) [MgSe₆ octahedron, angles 82 to 98°]. Ge has 4 Se (1 at 2.33 and 3 at 2.37 Å) [GeSe₄ tetrahedron, angles 102 to 117°]. Se1 has 1 Ge at 2.37 Å and 3 Mg (1 at 2.67 and 2 at 2.70 Å). Se2 has 1 Ge at 2.33 Å and 3 Mg (2 at 2.70 and 1 at 2.74 Å). Se3 has 1 Ge at 2.37 Å and 3 Mg (2 at 2.74 and 1 at 2.77 Å). The shortest Mg–Ge distance is 3.46 Å and Mg–Mg 3.91 Å.", "Formation energy: −0.992 eV per atom, from hcp Mg (space group P6_3/mmc), Ge (space group Fd-3m) and trigonal Se (space group P3_121).", "Magnetism: no moments survive from a start with parallel spins.", "Band gap (r²SCAN+rVV10): 1.82 eV, indirect, from Γ to a point near k = (0, 0, 0.33). The least direct gap is 1.97 eV, at a point near k = (0, 0, 0.3). Here k is in the reciprocal axes of the conventional cell."]}, "run_times": {"this_calculation": ["The learned potential PET-MAD, first guess at the structure, which DFT may not use (28 atoms): 11 s on 4 vCPUs (Intel Xeon).", "r²SCAN+rVV10 single point, 2 runs (28 atoms): 12 s (72 k-points) and 21 s (18 k-points, spin-polarised) on 16 vCPUs.", "r²SCAN+rVV10 relaxation (28 atoms, 18 k-points, 5 steps): 17 s on 16 vCPUs (Intel Xeon).", "r²SCAN+rVV10 single point with band energies, 2 runs (28 atoms, 18 k-points): 12 s (bands at 23 k-points) and 16 s (bands at 37 k-points) on 16 vCPUs (AMD EPYC).", "Together these used 22 vCPU-minutes."]}}